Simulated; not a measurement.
{"property": "hyperfine couplings of a paramagnetic defect, as ESR and ENDOR would see them", "host": "wurtzite GaN", "formula": "GaN", "defect": "Sc on a site of Ga next to a vacancy of Ga", "symbol": "Sc_Ga–v_Ga", "charge": 0, "spin_S": "3/2", "method": "Every coupling is calculated by DFT, and not measured, in the plane-wave PAW program VASP 6.6.1 (a patched build), with the tensors as in Szász, Hornos, Marsman and Gali (Phys. Rev. B 88, 075202). Each is under its method's name: the screened hybrid HSE06; DD-PBE0, an unscreened hybrid with a share of 1/ε∞ = 0.184 of exact exchange (with ε∞ from r²SCAN in our DFT code); the meta-GGA r²SCAN; or the GGA PBEsol. With less exact exchange a trapped carrier tends to spread further. The cell has 156 sites, on r²SCAN's lattice from our DFT code, with the Γ point alone, a cutoff of 405 eV and the PAW files Ga_d_GW, N and Sc_sv. The starting structure and the spin came from an earlier search over sites, shapes and spins, in r²SCAN and HSE06 in our DFT code. HSE06 relaxed it at that spin, aiming at forces under 0.05 eV/Å. Each method was then made self-consistent at that one structure and spin, from HSE06's orbitals. To show the one k-point's error, which is probably smaller in the hybrids, PBEsol was also run on a 2×2×2 Monkhorst–Pack mesh. The contact term includes VASP's perturbative term for the core's polarisation at N and Sc, which VASP finds with a GGA's potential in every method. It leaves out the frozen core's polarisation at Ga. No zero-field splitting is given, since this method can't give one for spins on heavier atoms or on separate anions. The calculation is scalar-relativistic, with no spin–orbit coupling, and so has no g shift and no orbital term. It has no vibrations either. Nuclear spins, moments and abundances are from EasySpin's table, after Stone (IAEA INDC(NDS)-0658 and 0650).", "lab_check": "For nuclei other than transition-metal guests' own, the method passed its check against 73 measured couplings of 45 centres: HSE06's median error in a coupling's size was 7%, with 65 within 30%. DD-PBE0's was 7%, r²SCAN's 10% and PBEsol's 19%. HSE06's median error in 16 measured quadrupole couplings' sizes was 8%, and 58 of 71 centres had the point group of their source's model. Signs weren't checked, and many of the measured values were read from abstracts or from others' tables. Another 8 measured centres have no finished calculation.", "known_error": "In tests in HSE06 on a few centres, the largest coupling of the atom with the most spin changed by up to 7% in a cell twice as large (5 centres, in SiC, AlN, Si₃N₄ and HfO₂), by up to 3% with a higher cutoff and finer grids (9 centres), and by under 1% when relaxed further (10). In the first two of those tests, weaker couplings changed by up to 11% and 6%. All of those were at the Γ point. For five more centres in smaller cells of InGaZnO₄, In₂O₃ and ZnO, three of them at a mean-value point, the higher cutoff and finer grids changed none by over 4%. In narrower gaps the spin reaches further, and the errors are larger: for Se⁺ in Si, in PBEsol, 512 sites on a mesh changed the nearest Si's coupling by about 20%, and a weaker one by over a factor of two. Each PAW file was tested on a few small radicals or free ions, against all-electron X2C in PySCF in the same functional, with the coupling's operator by our own code. Each isotope below has VASP's error in a for the worst test with s-like spin, and for the worst with pure p or d spin, whose a comes from polarisation alone, where there was such a test. Those errors are percentages of the all-electron HSE06 value, and a positive one lies on the side away from zero. With p or d spin, much of r²SCAN's and PBEsol's difference from HSE06 in a is this error in the core's treatment, so b and the atoms' spins compare the functionals more fairly. The field gradients weren't tested in that way. Quadrupole couplings of B, Zn, Ga, Ge and In may be somewhat off. Searching 61 defects again, with three times the random moves, found a lower state at 7 of their 183 stable charges (4%).", "definitions": "Couplings are for H = S·A·I, with the state's whole spin S, and include the sign of the isotope's magnetic moment. The isotropic part a is the contact term. The axial part b is half of the dipolar principal value of largest size, so an axial tensor has a + 2b along its axis and a − b across it. At g = 2, 28.0 MHz splits a line by 1 mT. Vzz is the electric field gradient's principal value of largest size, and η is |Vxx − Vyy|/|Vzz|. In the methods other than HSE06, b and Vzz are from the principal values whose axes lie nearest to HSE06's. An atom's spin is the net spin, in electrons, of all the space that is nearer to it than to any other atom, so a vacancy's is shared among its neighbours. The parts by angular momentum are those within its PAW sphere, which misses much of a diffuse orbital and can take in some of a neighbour's. Places are in Å from the defect's middle. They and the axes are in the Cartesian frame of the primitive cell below. A small v is a vacancy.", "notes": ["Another state, with Sz = 1/2, was relaxed too, and in HSE06 lies 0.04 eV above this one. That one has opposed spins, and so is a mixture of spin states, whose own energies usually lie further apart."], "structure_in_HSE06": {"in_words": "One Sc lies on a 4-fold site of Ga, with 4 N at 1.99 to 2.11 Å. A 4-fold site of Ga is empty, 3.07 Å from the Sc.", "atoms_as_element_x_y_z_spin": ["Sc 0.78 -0.45 1.24 0.00", "N -0.89 0.51 0.73 0.25", "N 2.52 0.52 0.68 0.00", "N 0.81 -2.44 0.68 0.00", "N 0.81 -0.47 3.35 0.00", "N -0.78 2.52 -1.95 0.82", "N -2.58 -0.58 -1.95 0.82", "N 1.04 -0.60 -1.92 0.82"]}, "spin_on_all_atoms_by_element": {"HSE06": {"Ga": -0.04, "N": 3.04, "Sc": 0.0}, "DD-PBE0": {"Ga": -0.03, "N": 3.03, "Sc": 0.0}, "r²SCAN": {"Ga": -0.05, "N": 3.05, "Sc": 0.0}, "PBEsol": {"Ga": 0.01, "N": 2.98, "Sc": 0.01}, "PBEsol on the mesh": {"Ga": 0.02, "N": 2.97, "Sc": 0.01}}, "isotopes": {"⁴⁵Sc": {"I": "7/2", "γ/2π_MHz/T": 10.359, "Q_barn": -0.22, "natural_abundance_percent": 100.0, "tests_on_radicals": {"with pure d spin": {"all_electron_a_in_HSE06_MHz": -230, "VASP's_error_percent": {"HSE06": 3, "r²SCAN": -24, "PBEsol": 4}}, "with s-like spin": {"all_electron_a_in_HSE06_MHz": 1569, "VASP's_error_percent": {"HSE06": -4, "r²SCAN": 1, "PBEsol": -4}}, "VASP's_error_in_b_in_HSE06_percent": 13}}, "¹⁴N": {"I": "1", "γ/2π_MHz/T": 3.078, "Q_barn": 0.02044, "natural_abundance_percent": 99.632, "tests_on_radicals": {"with s-like spin": {"all_electron_a_in_HSE06_MHz": 127, "VASP's_error_percent": {"HSE06": 2, "r²SCAN": 13, "PBEsol": 5}}, "with pure p spin": {"all_electron_a_in_HSE06_MHz": 26.2, "VASP's_error_percent": {"HSE06": 6, "r²SCAN": 67, "PBEsol": 22}}, "VASP's_error_in_b_in_HSE06_percent": 3}}, "⁶⁹Ga": {"I": "3/2", "γ/2π_MHz/T": 10.248, "Q_barn": 0.171, "natural_abundance_percent": 60.108, "tests_on_radicals": {"with s-like spin": {"all_electron_a_in_HSE06_MHz": 1783, "VASP's_error_percent": {"HSE06": -1, "r²SCAN": -3, "PBEsol": 0}}, "with pure p spin": {"all_electron_a_in_HSE06_MHz": -310, "VASP's_error_percent": {"HSE06": 22, "r²SCAN": 31, "PBEsol": 5}}, "VASP's_error_in_b_in_HSE06_percent": -2}}}, "about_the_shells": "No symmetry was imposed on the runs. The approximate point group has those of the crystal's operations that keep the nearby atoms within 0.07 Å (0.2 Å in a flexible network, if its bonds match), and the main spins and their couplings within 15%, in HSE06 or on a mesh if one was run. Spins and tensors are averaged over it, since the supercell and its k-point often have less symmetry than the defect. Where they split like nuclei by more than that, the group found is too low. A shell is the nuclei of one element that lie about as far from the defect's middle and whose principal values match within about 5% of the largest, by symmetry or by chance. Its values are their mean, and its place, neighbours and axis are those of one of them. Only the defect's own atoms, those with the most spin and the most strongly coupled are given, and none that lies nearly as close to the defect's image in the next cell. The values are for one frozen structure, whose spin can be gathered on fewer atoms than ESR finds. A real centre that hops or tunnels between like distortions shows their average, and one on another of the host's sites may differ.", "approximate_point_group": "Cs", "shells": [{"nucleus": "⁴⁵Sc", "count": 1, "role": "the defect's own", "place_Å": "0.78 -0.45 1.24", "from_the_nearest_atom_with_the_most_spin_Å": 4.63, "neighbours": "4 N at 1.99 to 2.11 Å", "spin_on_each_atom": {"HSE06": -0.004, "DD-PBE0": -0.001, "r²SCAN": -0.001, "PBEsol": 0.009, "PBEsol on the mesh": 0.009}, "spin_in_its_sphere_in_HSE06": {"p": 0.001, "d": -0.003}, "isotropic_a_MHz": {"HSE06": -0.21, "DD-PBE0": -0.01, "r²SCAN": -0.14, "PBEsol": -0.3, "PBEsol on the mesh": 0.16}, "core's_part_of_a_in_HSE06_MHz": 0.2, "axial_b_MHz": {"HSE06": 0.78, "DD-PBE0": 0.98, "r²SCAN": 1.13, "PBEsol": 1.61, "PBEsol on the mesh": 1.69}, "principal_values_in_HSE06_MHz": [1.34, -1.07, -0.9], "axis_of_b_in_HSE06": "0.82 -0.47 -0.33", "quadrupole_coupling_eQVzz/h_MHz": {"HSE06": 13.2, "DD-PBE0": 12.9, "r²SCAN": 12.7, "PBEsol": 12.2, "PBEsol on the mesh": 12.0}, "η_in_HSE06": 0.96}, {"nucleus": "¹⁴N", "count": 2, "role": "the one with the most spin in HSE06", "place_Å": "-0.78 2.52 -1.95", "neighbours": "3 Ga at 1.92 to 1.94 Å", "spin_on_each_atom": {"HSE06": 0.82, "DD-PBE0": 0.789, "r²SCAN": 0.775, "PBEsol": 0.666, "PBEsol on the mesh": 0.671}, "spin_in_its_sphere_in_HSE06": {"s": 0.023, "p": 0.525}, "isotropic_a_MHz": {"HSE06": 12.3, "DD-PBE0": 11.2, "r²SCAN": 19.7, "PBEsol": 8.32, "PBEsol on the mesh": 8.37}, "core's_part_of_a_in_HSE06_MHz": -12.7, "axial_b_MHz": {"HSE06": 12.4, "DD-PBE0": 12.1, "r²SCAN": 11.9, "PBEsol": 9.91, "PBEsol on the mesh": 10.0}, "principal_values_in_HSE06_MHz": [37.2, -0.13, -0.1], "axis_of_b_in_HSE06": "0.00 0.94 -0.35", "quadrupole_coupling_eQVzz/h_MHz": {"HSE06": 4.01, "DD-PBE0": 3.78, "r²SCAN": 3.6, "PBEsol": 2.59, "PBEsol on the mesh": 2.66}, "η_in_HSE06": 0.04}, {"nucleus": "¹⁴N", "count": 1, "place_Å": "1.04 -0.60 -1.92", "from_the_nearest_atom_with_the_most_spin_Å": 3.61, "neighbours": "3 Ga at 1.94 to 1.95 Å", "spin_on_each_atom": {"HSE06": 0.818, "DD-PBE0": 0.786, "r²SCAN": 0.771, "PBEsol": 0.655, "PBEsol on the mesh": 0.668}, "spin_in_its_sphere_in_HSE06": {"s": 0.023, "p": 0.523}, "isotropic_a_MHz": {"HSE06": 12.0, "DD-PBE0": 10.9, "r²SCAN": 19.4, "PBEsol": 8.04, "PBEsol on the mesh": 8.16}, "core's_part_of_a_in_HSE06_MHz": -12.7, "axial_b_MHz": {"HSE06": 12.4, "DD-PBE0": 12.0, "r²SCAN": 11.8, "PBEsol": 9.72, "PBEsol on the mesh": 9.96}, "principal_values_in_HSE06_MHz": [36.8, -0.38, -0.33], "axis_of_b_in_HSE06": "0.82 -0.47 -0.34", "quadrupole_coupling_eQVzz/h_MHz": {"HSE06": 3.96, "DD-PBE0": 3.72, "r²SCAN": 3.53, "PBEsol": 2.47, "PBEsol on the mesh": 2.61}, "η_in_HSE06": 0.04}, {"nucleus": "⁶⁹Ga", "count": 2, "place_Å": "0.86 3.22 -1.21", "from_the_nearest_atom_with_the_most_spin_Å": 1.92, "neighbours": "4 N at 1.92 to 1.95 Å", "spin_on_each_atom": {"HSE06": -0.005, "DD-PBE0": -0.005, "r²SCAN": -0.006, "PBEsol": -0.001, "PBEsol on the mesh": -0.001}, "spin_in_its_sphere_in_HSE06": {"s": -0.006, "p": -0.011, "d": 0.009}, "isotropic_a_MHz": {"HSE06": -33.8, "DD-PBE0": -32.3, "r²SCAN": -34.6, "PBEsol": -28.9, "PBEsol on the mesh": -27.6}, "axial_b_MHz": {"HSE06": -0.29, "DD-PBE0": -0.36, "r²SCAN": -0.25, "PBEsol": -0.6, "PBEsol on the mesh": -0.58}, "principal_values_in_HSE06_MHz": [-34.4, -33.7, -33.3], "axis_of_b_in_HSE06": "-0.49 0.24 0.84", "quadrupole_coupling_eQVzz/h_MHz": {"HSE06": 10.2, "DD-PBE0": 10.1, "r²SCAN": 9.88, "PBEsol": 9.9, "PBEsol on the mesh": 9.77}, "η_in_HSE06": 0.21}, {"nucleus": "⁶⁹Ga", "count": 2, "place_Å": "-2.41 3.22 -1.21", "from_the_nearest_atom_with_the_most_spin_Å": 1.93, "neighbours": "4 N at 1.93 to 1.95 Å", "spin_on_each_atom": {"HSE06": -0.006, "DD-PBE0": -0.005, "r²SCAN": -0.007, "PBEsol": -0.002, "PBEsol on the mesh": -0.002}, "spin_in_its_sphere_in_HSE06": {"s": -0.006, "p": -0.011, "d": 0.009}, "isotropic_a_MHz": {"HSE06": -33.4, "DD-PBE0": -31.9, "r²SCAN": -34.1, "PBEsol": -28.6, "PBEsol on the mesh": -27.9}, "axial_b_MHz": {"HSE06": 0.26, "DD-PBE0": 0.24, "r²SCAN": 0.34, "PBEsol": 0.05, "PBEsol on the mesh": 0.05}, "principal_values_in_HSE06_MHz": [-33.9, -33.4, -32.9], "quadrupole_coupling_eQVzz/h_MHz": {"HSE06": 10.8, "DD-PBE0": 10.6, "r²SCAN": 10.4, "PBEsol": 10.4, "PBEsol on the mesh": 10.4}, "η_in_HSE06": 0.22}, {"nucleus": "⁶⁹Ga", "count": 2, "place_Å": "-0.77 2.28 -3.87", "from_the_nearest_atom_with_the_most_spin_Å": 1.94, "neighbours": "4 N at 1.93 to 1.94 Å", "spin_on_each_atom": {"HSE06": -0.001, "DD-PBE0": -0.001, "r²SCAN": -0.003, "PBEsol": 0.002, "PBEsol on the mesh": 0.002}, "spin_in_its_sphere_in_HSE06": {"s": -0.005, "p": -0.009, "d": 0.01}, "isotropic_a_MHz": {"HSE06": -32.0, "DD-PBE0": -30.6, "r²SCAN": -33.2, "PBEsol": -27.6, "PBEsol on the mesh": -27.5}, "axial_b_MHz": {"HSE06": 1.24, "DD-PBE0": 1.23, "r²SCAN": 1.16, "PBEsol": 1.25, "PBEsol on the mesh": 1.22}, "principal_values_in_HSE06_MHz": [-33.5, -32.9, -29.5], "axis_of_b_in_HSE06": "0.00 0.76 0.65", "quadrupole_coupling_eQVzz/h_MHz": {"HSE06": 8.26, "DD-PBE0": 7.91, "r²SCAN": 7.4, "PBEsol": 6.38, "PBEsol on the mesh": 6.42}, "η_in_HSE06": 0.33}, {"nucleus": "⁶⁹Ga", "count": 1, "place_Å": "0.82 -0.47 -3.85", "from_the_nearest_atom_with_the_most_spin_Å": 3.89, "neighbours": "4 N at 1.93 to 1.95 Å", "spin_on_each_atom": {"HSE06": -0.002, "DD-PBE0": -0.001, "r²SCAN": -0.004, "PBEsol": 0.001, "PBEsol on the mesh": 0.001}, "spin_in_its_sphere_in_HSE06": {"s": -0.005, "p": -0.009, "d": 0.01}, "isotropic_a_MHz": {"HSE06": -31.6, "DD-PBE0": -30.2, "r²SCAN": -32.7, "PBEsol": -27.2, "PBEsol on the mesh": -27.2}, "axial_b_MHz": {"HSE06": 1.14, "DD-PBE0": 1.13, "r²SCAN": 1.08, "PBEsol": 1.17, "PBEsol on the mesh": 1.17}, "principal_values_in_HSE06_MHz": [-33.2, -32.4, -29.3], "axis_of_b_in_HSE06": "0.68 -0.40 0.61", "quadrupole_coupling_eQVzz/h_MHz": {"HSE06": 9.96, "DD-PBE0": 9.55, "r²SCAN": 8.97, "PBEsol": 7.67, "PBEsol on the mesh": 7.95}, "η_in_HSE06": 0.24}, {"nucleus": "⁶⁹Ga", "count": 2, "place_Å": "2.48 0.50 -1.24", "from_the_nearest_atom_with_the_most_spin_Å": 3.9, "neighbours": "4 N at 1.92 to 1.94 Å", "spin_on_each_atom": {"HSE06": -0.005, "DD-PBE0": -0.005, "r²SCAN": -0.006, "PBEsol": -0.001, "PBEsol on the mesh": -0.002}, "spin_in_its_sphere_in_HSE06": {"s": -0.005, "p": -0.01, "d": 0.008}, "isotropic_a_MHz": {"HSE06": -32.4, "DD-PBE0": -31.0, "r²SCAN": -33.1, "PBEsol": -27.1, "PBEsol on the mesh": -26.6}, "axial_b_MHz": {"HSE06": -0.28, "DD-PBE0": -0.35, "r²SCAN": -0.25, "PBEsol": -0.58, "PBEsol on the mesh": -0.58}, "principal_values_in_HSE06_MHz": [-33.0, -32.2, -32.0], "axis_of_b_in_HSE06": "-0.06 -0.48 0.87", "quadrupole_coupling_eQVzz/h_MHz": {"HSE06": 12.1, "DD-PBE0": 11.7, "r²SCAN": 11.2, "PBEsol": 10.6, "PBEsol on the mesh": 10.6}, "η_in_HSE06": 0.27}], "agreement_between_methods": {"about": "Each is against HSE06. The overlap is 1 − Σ|s − s′|/Σ(|s| + |s′|) over all atoms, and is 1 where their spins are the same. The counts and the mean are over the shells above that have a principal value of 5 MHz or more in HSE06, and the mean is of the changes' sizes, in the principal value whose axis lies nearest to that of HSE06's largest.", "DD-PBE0": {"overlap_of_the_atoms'_spins": 0.97, "shells_with_the_same_sign_of_a": "7 of 7", "same_strongest_shell": true, "mean_change_in_the_largest_principal_value_percent": 4}, "r²SCAN": {"overlap_of_the_atoms'_spins": 0.95, "shells_with_the_same_sign_of_a": "7 of 7", "same_strongest_shell": true, "mean_change_in_the_largest_principal_value_percent": 7}, "PBEsol": {"overlap_of_the_atoms'_spins": 0.85, "shells_with_the_same_sign_of_a": "7 of 7", "same_strongest_shell": false, "mean_change_in_the_largest_principal_value_percent": 17}}, "host_crystal": {"space_group": "P6_3mc", "primitive_cell_Å": ["3.1839 0.0000 0.0000", "-1.5920 2.7574 0.0000", "0.0000 0.0000 5.1846"], "supercell_matrix": [[3, -1, 1], [-2, -3, 2], [1, -2, -2]], "nearest_image_Å": 12.6}, "run_times": ["a rough start in PBEsol or PBEsol+U, an HSE06 relaxation, and the couplings in HSE06 and then in the three other methods, and in PBEsol on a mesh, in VASP (155 atoms): 10,088 s on 32 vCPUs (AMD EPYC).", "a rough start in PBEsol or PBEsol+U and an HSE06 relaxation of the other state, in VASP (155 atoms): 3,822 s on 32 vCPUs (AMD EPYC)."]}